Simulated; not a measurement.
{"formula": "Rb4Mg3VF12", "space_group": "Im-3m", "property": "electric field gradients and quadrupole couplings", "method": {"name": "r²SCAN+U (U = 1 eV on V)", "program": "dft", "known_error": "In our tests on 74 crystals, none a known magnet or with a U, 83 quadrupole couplings lay typically 10% from the measured ones, but small ones can be far off, and in four salts with nearly degenerate d orbitals Fe's Mössbauer splittings were mostly 1.6 to 3 times too large."}, "notes": ["The gradients are for atoms at rest. Vzz is the tensor's principal value of largest size. A coupling is the size of eQVzz/h, for the isotope's tabulated quadrupole moment Q (Stone, IAEA, INDC(NDS)-0833, 2021). A site's number counts its element's sites in the structure's order.", "The gradients are those of the magnetic state, whose order, uneven filling of the orbitals or slight distortion can give a site a gradient or an asymmetry that the structure's symmetry forbids. Where it makes a site's atoms differ, the largest is given. An NQR line leaves out the hyperfine field of that order, which would split it.", "The remaining notes are on the crystal's structure and ground state.", "In our tests on five chlorides and bromides, the gap in r²SCAN with a U was up to 1.5 eV too narrow. We have tested no fluoride, whose gap may be several eV too narrow.", "r²SCAN+U can choose the wrong magnetic order, or give one to a crystal that really has none."], "caution": "The crystal's structure or ground state is in some doubt; see the notes after the results.", "values": {"sites": {"Rb": {"Vzz_1e21_V_per_m2": 0.9, "asymmetry": 0.0, "isotope": "87Rb", "quadrupole_coupling_size_MHz": 2.9, "highest_NQR_line_MHz": 1.45}, "Mg": {"Vzz_1e21_V_per_m2": -0.47, "asymmetry": 0.0, "Vzz_axis": "along ⟨100⟩ (towards a neighbouring F)", "isotope": "25Mg", "quadrupole_coupling_size_MHz": 2.28, "highest_NQR_line_MHz": 0.685}, "V": {"Vzz_1e21_V_per_m2": 0.0}, "F1": {"Vzz_1e21_V_per_m2": 5.45, "asymmetry": 0.0}, "F2": {"Vzz_1e21_V_per_m2": 6.55, "asymmetry": 0.0}}}, "structure": {"cell": {"a": 8.18}, "sites": [["Rb", "8c", 0.25, 0.25, 0.25], ["Mg", "6b", 0, 0.5, 0.5], ["V", "2a", 0, 0, 0], ["F", "12d", 0.25, 0, 0.5], ["F", "12e", 0.2566, 0, 0]], "relaxed_in": "r²SCAN+U (U = 1 eV on V)", "starting_structure": "a calculated one from the Alexandria database"}, "ground_state": {"method": "r²SCAN+U", "program": "dft", "energy_above_hull_meV_per_atom": 1, "magnetic_order": "ferromagnetic", "kind_of_order_is_decided_in_this_method": false}, "notes_on_the_results": {"notes": ["Among the atoms of Mg, Vzz lies along 3 different directions.", "The remaining notes are on the crystal's structure and ground state.", "The magnetic order is undecided, since the lowest states are too close to rank with confidence. The spins lie 7.1 Å or more apart and hardly couple, so they would be paramagnetic at all but the lowest temperatures.", "The gap depends on the order: in r²SCAN+U and on the same k-points, another state, with opposed spins and no net moment, has a gap that is 0.09 eV wider."]}, "run_times": {"this_property": ["r²SCAN+U single point with electric field gradients (20 atoms, 6×6×6 k-mesh, spin-polarised): 42 s on 4 vCPUs (Intel Xeon)."]}}